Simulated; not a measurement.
{"formula": "Ca2La2N3", "space_group": "C2/m", "property": "electric field gradients and quadrupole couplings", "method": {"name": "r²SCAN", "program": "dft", "known_error": "In our tests on 74 crystals, none a known magnet or with a U, 83 quadrupole couplings lay typically 10% from the measured ones, but small ones can be far off, and in four salts with nearly degenerate d orbitals Fe's Mössbauer splittings were mostly 1.6 to 3 times too large."}, "notes": ["The gradients are for atoms at rest. Vzz is the tensor's principal value of largest size. A coupling is the size of eQVzz/h, for the isotope's tabulated quadrupole moment Q (Stone, IAEA, INDC(NDS)-0833, 2021). A site's number counts its element's sites in the structure's order.", "The remaining notes are on the crystal's structure and ground state.", "r²SCAN can choose the wrong magnetic order, or give one to a crystal that really has none."], "caution": "Some of these results are doubtful; see the notes after them.", "values": {"sites": {"Ca": {"Vzz_1e21_V_per_m2": -3.18, "asymmetry": 0.23, "isotope": "43Ca", "quadrupole_coupling_size_MHz": 3.14, "highest_NQR_line_MHz": 0.668}, "La": {"Vzz_1e21_V_per_m2": 16.6, "asymmetry": 0.08, "isotope": "139La", "quadrupole_coupling_size_MHz": 82.9, "highest_NQR_line_MHz": 17.7}, "N1": {"Vzz_1e21_V_per_m2": 2.41, "asymmetry": 0.08, "Vzz_axis": "at 16° to its shortest bond (to Ca)", "isotope": "14N", "quadrupole_coupling_size_MHz": 1.19, "highest_NQR_line_MHz": 0.917}, "N2": {"Vzz_1e21_V_per_m2": 0.38, "asymmetry": 0.98, "isotope": "14N", "quadrupole_coupling_size_MHz": 0.186, "highest_NQR_line_MHz": 0.185}}}, "structure": {"cell": {"a": 12.469, "b": 3.709, "c": 6.281, "beta": 103.13}, "sites": [["Ca", "4i", 0.147, 0, 0.3592], ["La", "4i", 0.3768, 0, 0.1158], ["N", "2a", 0, 0, 0], ["N", "4i", 0.2487, 0, 0.7602]], "relaxed_in": "r²SCAN", "starting_structure": "a calculated one from the Alexandria database"}, "ground_state": {"method": "r²SCAN", "program": "dft", "energy_above_hull_meV_per_atom": null, "magnetic_order": "antiferromagnetic"}, "notes_on_the_results": {"notes": ["By Löwdin's projections, N1's p orbital along the axis of Vzz holds 1.38 electrons, and the two across it 1.42 each on average; N2's p orbital along the axis of Vzz holds 1.41 electrons, and the two across it 1.41 each on average. These counts move charge from anions to cations, so they compare only between sites with like neighbours, and to about 0.03 electron. In our tests an imbalance of under 0.2 electron followed the gradient poorly.", "Where the asymmetry is near 1, Vzz's sign and axis say little.", "The remaining notes are on the crystal's structure and ground state.", "Each spin is spread over several atoms or lies between them. The spin density's absolute value adds up to 0.74 μB per formula unit, and the moments within atomic spheres, without their signs, to 0.07. The state that counts as parallel spins has a net moment of 0.94 μB per formula unit."]}, "run_times": {"this_property": ["r²SCAN single point with electric field gradients (14 atoms, 320 k-points, spin-polarised): 2.6 min on 4 vCPUs (Intel Xeon).", "r²SCAN single point with electric field gradients (14 atoms, 320 k-points, spin-polarised): 5.3 min on 16 vCPUs (Intel Xeon).", "r²SCAN single point (14 atoms, 320 k-points, spin-polarised): 7.9 min on 4 vCPUs (Intel Xeon).", "r²SCAN single point (14 atoms, 320 k-points, spin-polarised): 4.9 min on 16 vCPUs (Intel Xeon).", "Together these used 3.4 vCPU-hours."]}}